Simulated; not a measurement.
{"formula": "BaHf(PO4)2", "space_group": "P-3m1", "property": "electronic permittivity and Born charges", "method": {"name": "HSE06 perturbation theory, with the ions held, on the structure from r²SCAN", "program": "dft", "known_error": "In our tests of HSE06 on 19 crystals without moments, the electronic permittivity was typically 2% from the measured one, and at worst 35% too low."}, "notes": ["The indices and the reflectance, at normal incidence, hold well below the gap and above the vibrations, and the polarisability is by Clausius and Mossotti's relation. A single permittivity is a mean over directions, and the single index and the reflectance follow from the mean electronic permittivity. The principal indices are listed lowest first, and the birefringence is their spread.", "Tensors have x along a and y in the plane of a and b, and a Born tensor is that of the atom at its site's listed position, with a row for each direction of the field. An element's sites are numbered in the structure's order.", "The values leave out spin–orbit coupling.", "The remaining notes are on the crystal's structure and ground state.", "The gap in r²SCAN is typically 20 to 30% too narrow, by our tests."], "caution": "Some of these results are doubtful; see the notes after them.", "structure": {"cell": {"a": 5.263, "c": 7.517}, "sites": [["Ba", "1a", 0, 0, 0], ["Hf", "1b", 0, 0, 0.5], ["P", "2d", "1/3", "2/3", 0.256], ["O", "2d", "1/3", "2/3", 0.0559], ["O", "6i", 0.1752, 0.8248, 0.3292]], "relaxed_in": "r²SCAN", "starting_structure": "a calculated one from the Materials Cloud three-dimensional crystals database, as copied in the data set Massive Atomic Diversity"}, "values": {"electronic_permittivity": 2.74, "refractive_index": 1.66, "principal_refractive_indices": [1.654, 1.654, 1.659], "birefringence": 0.005, "reflectance_below_the_gap": 0.061, "electronic_polarisability_Å3_per_formula_unit": 15.8, "electronic_permittivity_tensor": [[2.74, 0, 0], [0, 2.74, 0], [0, 0, 2.75]], "born_charges_e": [{"site": "Ba", "mean": 2.69, "tensor": [[2.57, 0, 0], [0, 2.57, 0], [0, 0, 2.93]]}, {"site": "Hf", "mean": 5.43, "tensor": [[5.37, 0, 0], [0, 5.37, 0], [0, 0, 5.56]]}, {"site": "P", "mean": 3.97, "tensor": [[4.2, 0, 0], [0, 4.2, 0], [0, 0, 3.52]]}, {"site": "O1", "mean": -1.68, "tensor": [[-1.48, 0, 0], [0, -1.48, 0], [0, 0, -2.07]]}, {"site": "O2", "mean": -2.12, "tensor": [[-2.81, 1.01, 1.04], [1.01, -1.65, -0.6], [0.73, -0.42, -1.9]]}]}, "ground_state": {"method": "r²SCAN", "program": "dft", "energy_above_hull_meV_per_atom": 8, "magnetic_order": "none"}, "notes_on_the_results": {"notes": ["The structure's stability wasn't tested in HSE06. In r²SCAN a vibration at Γ is imaginary, at 62i cm⁻¹.", "The remaining notes are on the crystal's structure and ground state.", "The crystal lies 8 meV per atom above another structure of this formula, one from the Materials Project in space group C2/m."]}, "run_times": {"this_property": ["HSE06 single point (12 atoms, 18 k-points): 13 s on 16 vCPUs (AMD EPYC).", "HSE06 DFPT permittivity and Born charges with their ground state (12 atoms, 18 k-points): 73 s on 16 vCPUs (AMD EPYC).", "Together these used 23 vCPU-minutes."]}}